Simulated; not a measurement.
{"reaction": "[ReO₂(O₂)(OH)(H₂O)] + H₂O₂ ⇌ [ReO₃(HO₂)(H₂O₂)(H₂O)]", "what": "Exchange of hydroxide, oxide or water for H₂O₂, to give Re(VII) with 2 × peroxide, at a net charge of 0", "ligand": {"name": "peroxide", "as_a_neutral_molecule": "H₂O₂", "SMILES_without_its_movable_protons,_and_with_its_donors_numbered": "[O-:1][O-:2]"}, "about": "An equilibrium in water at 25 °C and infinite dilution, of the sort that decides what wet etches, cleans and polishes dissolve and keep in solution. A complex here has one central atom, and is given in its lowest form found, with whatever number of bound waters that has. Ions and ligands are crossed to fill series, so many of these species would really precipitate, polymerise or react further, or form too slowly to be seen, and none of that is considered.", "series": ["Exchange of hydroxide, oxide or water for H₂O₂, to give M(VII) with 2 × peroxide, at a net charge of 0", "Exchange of hydroxide, oxide or water for L, with a charge of 0, to give Re(VII) with 2 × L, at a net charge of 0", "Exchange of hydroxide, oxide or water for H₂O₂, to give Re(VII) with n × peroxide, at a net charge of 0", "Exchange of hydroxide, oxide or water for H₂O₂, to give Re(VII) with 2 × peroxide, at a net charge of q"], "method": {"solvent": "There are two models of the water, both inside a continuum. The fuller one gives each solute 12 explicit outer waters, beyond any that are bound to its centre. The other has no outer waters. The continuum has no hydrogen bonds, and hydrates small or highly charged ions too weakly, so without outer waters a reaction that neutralises charge is often too favourable by many powers of ten.", "structures": "The learned potential OrbMol-v2, with a cheap continuum and corrections from DFT, searched the number of bound waters, the donors, the protons' places, the shape and the conformation. The lowest forms were then relaxed in B3LYP-D4 by PySCF, in C-PCM water with SMD's radii, with def2-SVP on H to F, def2-TZVP on heavier atoms (less the main groups' f functions), and diffuse functions on N, chalcogens and halogens. They were ranked by their free energy in ωB97M-V, the main method, less 8 kJ/mol for each bound water, which is our estimate of its gain from outer waters. The lowest was given outer waters, as were any close second and any likely form with one or two more bound waters, which may last only among outer ones. The lowest of those was then taken, by that method and the potential's vibrations, or by DFT's own where those were in doubt. It's used in every method. The model with no outer waters uses the form from which that cluster was begun, which needn't be its own lowest. Except under its clusters, a species is described below as it is with no outer waters.", "outer_waters": "The learned potential searched about 250 arrangements of the outer waters on that form, and B3LYP-D4 relaxed the whole of the likeliest cluster in which the solute keeps its protons and ligands. Its vibrations are from one-sided differences of DFT's forces, less the potential's estimate of their anharmonic error. A solute X has the chemical potential of X(H₂O)₁₂, less that of (H₂O)₁₂ at a twelfth of the liquid's concentration. One minimum so stands for the liquid's many arrangements. Bound waters may come off as it relaxes, which leaves more than 12 outer ones, and those further ones are subtracted at water's own chemical potential. The solute's conformation isn't searched again among the waters, so it may keep an inner hydrogen bond that they would really open. A free ligand, or an ion with only water's ligands, usually has the mean of two or three independent searches. Any CCSD(T) value with outer waters is ωB97M-V's, plus what CCSD(T) changes in the reaction without them, in which each proton is for this counted as H₃O⁺ less H₂O. There is none if a species has another form among the waters.", "free_energies": "All methods share the terms for nuclear motion: a rigid rotor with B3LYP-D4's unscaled harmonic vibrations, from differences of its forces, with Grimme's free-rotor entropy for modes under about 100 cm⁻¹. Small imaginary wavenumbers, which waters' nearly free turns often give, count as real. The terms include the spin's multiplicity and the symmetry number, which for a complex and its clusters is that of its donors on the nearest ideal polyhedron, halved if it's chiral and its ligand isn't. A linear complex has the whole molecule's, if that is larger. Other forms, conformers and orbital degeneracy aren't counted. Solutes are at 1 mol/L, and water is the pure liquid.", "stand_ins": "So it searched again, with a closed-shell element standing in for the centre, for the outer waters of [ReO₂(O₂)(OH)(H₂O)], and for the outer waters of [ReO₃(HO₂)(H₂O₂)(H₂O)]. DFT relaxed both results with the real element, and the second was taken if it was clearly lower or a new form.", "energies": "Final energies are single points by PySCF, in the def2-TZVPD basis with density fitting, in SMD's continuum of water at 25 °C, with SMD18's radii for Br and I and at least 2 Å for each metal. Elements past Kr have def2's scalar-relativistic core potentials, and there is no other relativity, no spin–orbit coupling and no counterpoise correction. The second continuum is C-PCM, with 1.2 times the van der Waals radii (1.32 Å for H, and at least 2.4 Å for metals) and no surface tensions. The values in a vacuum are on the same structures. There most ions with two or more negative charges don't bind their last electrons, which only the basis holds in. CCSD(T) is a composite estimate of its basis limit in a vacuum, with ωB97M-V's solvation energy added: Hartree–Fock in quadruple zeta, MP2's correlation extrapolated from triple and quadruple zeta (both by PySCF), and Psi4's DLPNO-CCSD(T) less its local MP2 in triple zeta, with its normal cut-offs, but for a tight one on pairs and looser ones on triples. The bases are jun-cc-pV(n+d)Z for H, B to F and Al to Cl, cc-pwCVnZ for the d block, and aug-cc-pwCVnZ less its highest diffuse shell for the heavier p block, with core potentials from Cu on. The d block's outer cores and the heavier p block's d shells are correlated, and other cores are frozen. On 14 small reactions of ours, the local approximation was 0.014 eV (0.6% of their mean size) from canonical CCSD(T) on average, and at most 0.04 eV (3%), and bound every complex a little too weakly. The local approximation can err more for a metal's oxo ions than for other species. On seven such reactions it was within 0.04 eV of canonical CCSD(T) for four, and off by 1.0, 2.2 and 2.3 powers of ten for the rest, the last being for HMnO₄'s pKa with no outer waters, which it puts at −2.0 against the canonical −4.3 (about 50% off).", "water": "With outer waters, a water molecule's chemical potential is the step from (H₂O)₁₂ to (H₂O)₁₃, by the means of about 16 searches of each. Without them, it's that of one molecule in the continuum, at 55.34 mol/L.", "properties": "Charges, spins and Wiberg's bond orders are of ωB97M-V's orbitals in SMD, in intrinsic atomic orbitals that are built on the free atoms' Hartree–Fock orbitals. The frontier levels are that calculation's too, where the lowest empty one is often a diffuse state, and the dipole is about the centre of mass.", "tests": "Of 464 species that were searched again with twice the starts, 13 came out over 14 kJ/mol lower with outer waters, which is 2.5 powers of ten in a constant, and 13 as much higher. The largest fall was 25 kJ/mol. Of 925 searches of outer waters on ions that had several, 1 ended over 25 kJ/mol above their middle one, or the lower of two. Such a stray is left out, but wouldn't be noticed in a complex with a ligand, which nearly always has only one. In 189 reactions with no outer waters, ωB97M-V/def2-QZVPPD was 2.9 kJ/mol from the main method on average (4.2% of their free energies' mean size). In 189 reactions with no outer waters, ωB97M-V by Psi4 was 0.9 kJ/mol from the main method on average (1.3% of their free energies' mean size).", "runs": "The runs below include those on rival forms, whose warnings needn't apply to the forms that are used."}, "doubts": ["Some of these results are doubtful; see the notes after them."], "results": [{"model": "with 12 outer waters", "equation": "[ReO₂(O₂)(OH)(H₂O)] + H₂O₂ ⇌ [ReO₃(HO₂)(H₂O₂)(H₂O)]", "known_error": "We found too few measured constants of this sort to check it. As a rough guide, this is the check of our binding constants. Against 553 binding constants that were measured, or follow from measured constants, ωB97M-V's values with 12 outer waters were 2.5 powers of ten off on average (50% of their mean size), with a mean error of +1.8.", "scatter": "Independent searches of one solute's outer waters scatter by about 6 kJ/mol, which here is a standard deviation of about 1.5 in the value.", "log₁₀ K of exchange": {"ωB97M-V": 1.6, "PBE0-D3(BJ)": 1.6, "r²SCAN-D4": 1.5, "CCSD(T)": 2.0}, "agreement": "The 4 methods agree in sign, and span 0.5, or 31% of ωB97M-V's value. They share the structures and the model of the water, whose errors aren't in that spread."}, {"model": "with no outer waters", "equation": "[ReO₂(O₂)(OH)(H₂O)] + H₂O₂ ⇌ [ReO₃(HO₂)(H₂O₂)(H₂O)]", "known_error": "We found too few measured constants of this sort to check it. As a rough guide, this is the check of our binding constants. Against 553 binding constants that were measured, or follow from measured constants, ωB97M-V's values with no outer waters were 9.3 powers of ten off on average (185% of their mean size), with a mean error of +9.3.", "log₁₀ K of exchange": {"ωB97M-V": -3.7, "PBE0-D3(BJ)": -3.5, "r²SCAN-D4": -2.6, "LC-ωPBE-D3(BJ)": -4.3, "CCSD(T)": -3.3}, "agreement": "The 5 methods agree in sign, and span 1.7, or 46% of ωB97M-V's value. They share the structures and the model of the water, whose errors aren't in that spread.", "in_another_continuum": {"ωB97M-V in C-PCM": -4.3}}], "free_energy's_parts_kJ_per_mol": {"ωB97M-V energy in a vacuum": -21.3, "ωB97M-V SMD solvation": -7.6, "B3LYP-D4 nuclear motion, with spin and symmetry": 50.3, "total with no outer waters": 21.4, "ωB97M-V change to the model with outer waters": -30.4, "total with 12 outer waters": -9.1}, "species": [{"species": "[ReO₂(O₂)(OH)(H₂O)]", "spin": "singlet", "coordination_number": 6, "shape": "irregular, and nearest to octahedral", "opposite_each_other": ["H₂O and O"], "bonds_to_the_centre": [{"donor": "O of O₂", "B3LYP-D4_lengths_Å": [1.896, 1.979], "ωB97M-V_bond_orders": [0.76, 0.56]}, {"donor": "O", "B3LYP-D4_lengths_Å": [1.694, 1.715], "ωB97M-V_bond_orders": [1.69, 1.57]}, {"donor": "OH", "B3LYP-D4_lengths_Å": [1.877], "ωB97M-V_bond_orders": [0.81]}, {"donor": "H₂O", "B3LYP-D4_lengths_Å": [2.414], "ωB97M-V_bond_orders": [0.16]}], "ωB97M-V_charges_e": {"Re": 2.25, "O₂": -0.87, "OH": -0.32, "H₂O": 0.12, "O, on average": -0.58}, "most_positive_proton": {"on": "O", "ωB97M-V_charge_e": 0.435, "B3LYP-D4_bond_length_Å": 0.974}, "ωB97M-V_levels_eV": {"highest filled": -10.398, "lowest empty": -0.907}, "ωB97M-V_dipole_D": 8.12, "ωB97M-V_SMD_solvation_energy_kJ_per_mol": -100.3, "CCSD_T1_diagnostic": 0.0227, "B3LYP-D4_zero_point_energy_kJ_per_mol": 132.2, "symmetry_number": 0.5, "searched": {"relaxations by the learned potential": 132, "constitutions ranked by DFT": 11, "forms that DFT began to relax": 6}, "other_forms": [{"form": "[ReO₃(HO₂)]", "spin": "singlet", "shape": "tetrahedral", "donors": {"O of HO₂": 1, "O": 3}, "the_ligands'_movable_protons_are_on": {"O": 1}, "free_energy_above_it_with_no_outer_waters_kJ_per_mol": {"ωB97M-V": -6.5, "PBE0-D3(BJ)": -10.8, "r²SCAN-D4": 0.5, "LC-ωPBE-D3(BJ)": -7.6}}, {"form": "[ReO₃(HO₂)(H₂O)]", "spin": "singlet", "shape": "trigonal bipyramidal", "donors": {"O of HO₂": 1, "O": 3, "H₂O": 1}, "the_ligands'_movable_protons_are_on": {"O": 1}, "free_energy_above_it_with_no_outer_waters_kJ_per_mol": {"ωB97M-V": 10.7, "PBE0-D3(BJ)": 4.2, "r²SCAN-D4": 9.0, "LC-ωPBE-D3(BJ)": 9.3}}], "its_clusters_with_outer_waters": [{"hydrogen_bonds_given_to_the_outer_waters": 3, "hydrogen_bonds_taken_from_them": 3, "ωB97M-V_charge_on_them_e": 0.21, "B3LYP-D4_bonds_to_the_centre_Å": {"O of O₂": [1.915, 1.985], "O": [1.703, 1.726], "OH": [1.835], "H₂O": [2.329]}, "ωB97M-V_chemical_potential_less_that_with_no_outer_waters_kJ_per_mol": -1.8}]}, {"species": "H₂O₂", "spin": "singlet", "the_ligands'_movable_protons_are_on": {"O": 2}, "most_positive_proton": {"on": "O", "ωB97M-V_charge_e": 0.427, "B3LYP-D4_bond_length_Å": 0.975}, "ωB97M-V_most_negative_donor's_charge_e": -0.43, "ωB97M-V_levels_eV": {"highest filled": -11.226, "lowest empty": 1.436}, "ωB97M-V_dipole_D": 2.77, "ωB97M-V_SMD_solvation_energy_kJ_per_mol": -37.8, "CCSD_T1_diagnostic": 0.012, "B3LYP-D4_zero_point_energy_kJ_per_mol": 68.7, "symmetry_number": 2, "searched": {"relaxations by the learned potential": 88, "constitutions ranked by DFT": 1, "forms that DFT began to relax": 1}, "its_clusters_with_outer_waters": [{"hydrogen_bonds_given_to_the_outer_waters": 2, "hydrogen_bonds_taken_from_them": 3, "ωB97M-V_charge_on_them_e": 0.06, "ωB97M-V_chemical_potential_less_that_with_no_outer_waters_kJ_per_mol": 17.4}, {"hydrogen_bonds_given_to_the_outer_waters": 2, "hydrogen_bonds_taken_from_them": 3, "ωB97M-V_charge_on_them_e": 0.05, "ωB97M-V_chemical_potential_less_that_with_no_outer_waters_kJ_per_mol": 14.0}, {"hydrogen_bonds_given_to_the_outer_waters": 2, "hydrogen_bonds_taken_from_them": 3, "ωB97M-V_charge_on_them_e": 0.04, "ωB97M-V_chemical_potential_less_that_with_no_outer_waters_kJ_per_mol": 11.1}]}, {"species": "[ReO₃(HO₂)(H₂O₂)(H₂O)]", "spin": "singlet", "coordination_number": 6, "shape": "distorted octahedral", "opposite_each_other": ["H₂O and O", "O and OH of H₂O₂"], "bonds_to_the_centre": [{"donor": "O of HO₂", "B3LYP-D4_lengths_Å": [2.015], "ωB97M-V_bond_orders": [0.53]}, {"donor": "OH of H₂O₂", "B3LYP-D4_lengths_Å": [2.461], "ωB97M-V_bond_orders": [0.14]}, {"donor": "O", "B3LYP-D4_lengths_Å": [1.712, 1.712, 1.725], "ωB97M-V_bond_orders": [1.57, 1.57, 1.49]}, {"donor": "H₂O", "B3LYP-D4_lengths_Å": [2.275], "ωB97M-V_bond_orders": [0.22]}], "ωB97M-V_charges_e": {"Re": 2.19, "HO₂": -0.46, "H₂O₂": 0.05, "O, on average": -0.65, "H₂O": 0.17}, "the_ligands'_movable_protons_are_on": {"O": 2, "O, bound to the centre": 1}, "most_positive_proton": {"on": "O", "ωB97M-V_charge_e": 0.444, "B3LYP-D4_bond_length_Å": 0.973}, "ωB97M-V_levels_eV": {"highest filled": -10.563, "lowest empty": -0.637}, "ωB97M-V_dipole_D": 10.27, "ωB97M-V_SMD_solvation_energy_kJ_per_mol": -145.7, "CCSD_T1_diagnostic": 0.0215, "B3LYP-D4_zero_point_energy_kJ_per_mol": 213.0, "symmetry_number": 0.5, "searched": {"relaxations by the learned potential": 176, "constitutions ranked by DFT": 17, "forms that DFT began to relax": 9}, "other_forms": [{"form": "[ReO₂(HO₂)(O₂)]", "spin": "singlet", "shape": "trigonal bipyramidal", "donors": {"O of O₂": 2, "O of HO₂": 1, "O": 2}, "the_ligands'_movable_protons_are_on": {"O": 1}, "free_energy_above_it_with_no_outer_waters_kJ_per_mol": {"ωB97M-V": -20.3, "PBE0-D3(BJ)": -24.4, "r²SCAN-D4": -19.8, "LC-ωPBE-D3(BJ)": -22.9}}], "B3LYP-D4_harmonic_wavenumbers_cm⁻¹": "63 98 132 143 157 164 171 196 214 230 258 311 312 325 351 360 368 479 533 568 635 683 911 934 957 959 1001 1368 1374 1486 1568 3414 3675 3691 3720 3801", "B3LYP-D4_atoms_Å": "Re 0.000 0.000 0.000; O -1.908 -0.207 -0.613; O -1.924 -0.497 -2.017; O -2.258 -2.296 0.975; O -1.041 -1.699 1.444; O 0.476 1.361 -0.922; O 0.935 0.070 1.448; O 0.630 -1.346 -0.850; O -1.354 1.289 1.297; H -2.083 0.384 -2.409; H -2.505 -1.650 0.266; H -1.301 -1.285 2.291; H -1.282 1.138 2.255; H -2.303 1.285 1.082", "forms_compared_with_outer_waters": {"about": "Each is from its own search, and as DFT left it. Their free energies are by ωB97M-V and the learned potential's vibrations, and are unsure by about 10 kJ/mol. ", "forms": [{"form": "[ReO₃(HO₂)(H₂O₂)(H₂O)]", "spin": "singlet", "shape": "octahedral", "donors": {"O of HO₂": 1, "OH of H₂O₂": 1, "O": 3, "H₂O": 1}, "the_ligands'_movable_protons_are_on": {"O": 2, "O, bound to the centre": 1}, "free_energy_kJ_per_mol": 0}, {"form": "[ReO₂(HO₂)(O₂)(H₂O)]", "spin": "singlet", "shape": "octahedral", "donors": {"O of O₂": 2, "O of HO₂": 1, "O": 2, "H₂O": 1}, "the_ligands'_movable_protons_are_on": {"O": 1}, "free_energy_kJ_per_mol": 30}]}, "its_clusters_with_outer_waters": [{"hydrogen_bonds_given_to_the_outer_waters": 4, "hydrogen_bonds_taken_from_them": 4, "ωB97M-V_charge_on_them_e": 0.29, "B3LYP-D4_bonds_to_the_centre_Å": {"O of HO₂": [2.026], "OH of H₂O₂": [2.419], "O": [1.717, 1.722, 1.728], "H₂O": [2.17]}, "ωB97M-V_chemical_potential_less_that_with_no_outer_waters_kJ_per_mol": -18.1}], "the_first_cluster's_B3LYP-D4_atoms_Å": "Re 0.000 0.000 0.000; O -1.699 0.003 -1.104; O -1.455 -0.506 -2.423; O -2.836 -1.600 0.575; O -1.580 -1.361 1.227; O 0.937 1.138 -0.890; O 0.634 0.055 1.607; O 0.523 -1.523 -0.597; O -1.332 1.536 0.759; H -1.456 0.355 -2.971; H -2.724 -1.019 -0.230; H -1.853 -0.926 2.123; H -1.254 1.766 1.731; H -2.309 1.574 0.516; O -1.495 1.725 -3.755; H -2.447 1.973 -3.867; H -1.125 2.397 -3.135; O -3.852 -3.749 -0.912; H -4.687 -4.025 -0.503; H -3.412 -3.196 -0.233; O -3.924 1.750 0.354; H -4.307 1.151 1.036; H -4.297 1.417 -0.501; O -4.155 2.367 -3.954; H -4.549 2.065 -4.787; H -4.545 1.783 -3.257; O -2.894 4.270 3.571; H -3.357 4.330 2.695; H -3.598 4.137 4.223; O -2.323 -0.349 3.469; H -3.275 -0.219 3.277; H -1.944 0.560 3.527; O -4.000 -1.608 -2.731; H -4.030 -2.378 -2.119; H -3.064 -1.309 -2.710; O -4.098 4.362 1.126; H -3.581 4.888 0.497; H -4.060 3.435 0.781; O -4.742 -0.210 2.117; H -5.654 -0.523 2.215; H -4.281 -0.872 1.559; O -5.047 0.743 -1.935; H -4.732 -0.172 -2.177; H -6.010 0.676 -1.848; O -1.252 2.171 3.321; H -1.844 2.960 3.472; H -0.390 2.389 3.707; O -0.378 3.467 -1.894; H -1.059 3.699 -1.244; H 0.150 2.774 -1.451"}], "notes_on_the_results": {"doubts": ["[ReO₂(O₂)(OH)(H₂O)]: Other clusters with outer waters were dropped as DFT relaxed them (in 1 attempt, a hydroxide or hydronium ion split off), so any that lasted may be untypical."]}, "run_times": ["a search by a learned potential (OrbMol-v2, with a cheap continuum), with single points and forces by B3LYP-D4 in C-PCM water in PySCF, 2 runs (13 to 14 atoms): 178 to 190 s each on 8 vCPUs (AMD EPYC, Intel Xeon).", "relaxation of the likeliest forms by B3LYP-D4 in C-PCM water, in PySCF, 2 runs (13 to 14 atoms): 159 to 313 s each on 8 vCPUs (AMD EPYC, Intel Xeon).", "a search by a learned potential (OrbMol-v2, with a cheap continuum), with single points by B3LYP-D4 in C-PCM water in PySCF, 2 runs (3 to 4 atoms): 18 to 24 s each on 8 vCPUs (AMD EPYC, Intel Xeon).", "relaxation of the likeliest forms by B3LYP-D4 in C-PCM water, in PySCF, 2 runs (3 to 4 atoms): 17 to 22 s each on 4 vCPUs (AMD EPYC).", "vibrations by B3LYP-D4 in C-PCM water, in PySCF, 6 runs (3 to 10 atoms): 5 to 319 s each on 4 vCPUs (AMD EPYC).", "def2-TZVPD single points in PySCF, in four functionals in SMD water, and in ωB97M-V also in C-PCM and a vacuum, 9 runs (3 to 14 atoms): 11 to 613 s each on 4 vCPUs (AMD EPYC, Intel Xeon).", "a search of outer waters by a learned potential (OrbMol-v2, with a cheap continuum), 7 runs (40 to 50 atoms): 629 to 1,134 s each on 32 vCPUs (AMD EPYC, Intel Xeon).", "relaxation with outer waters by B3LYP-D4 in C-PCM water, in PySCF, 11 runs (40 to 50 atoms): 251 to 2,550 s each on 16 vCPUs (AMD EPYC, Intel Xeon).", "a search of outer waters by a learned potential (OrbMol-v2, with a cheap continuum), with a closed-shell stand-in for the centre, 4 runs (43 to 50 atoms): 897 to 1,620 s each on 32 vCPUs (AMD EPYC).", "def2-TZVPD single points in PySCF, in three functionals in SMD water, 3 runs (44 to 50 atoms): 968 to 1,769 s each on 16 vCPUs (AMD EPYC).", "vibrations with outer waters by B3LYP-D4 in C-PCM water, in PySCF, 7 runs (40 to 50 atoms): 796 to 2,054 s each on 32 vCPUs (AMD EPYC, Intel Xeon).", "def2-TZVPD single points in PySCF, in three functionals in SMD water, 3 runs (40 atoms): 822 to 1,223 s each on 8 vCPUs (AMD EPYC).", "vibrations by B3LYP-D4 in C-PCM water, in PySCF (14 atoms): 172 s on 16 vCPUs (AMD EPYC)."]}